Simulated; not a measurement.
{"formula": "CaYPt2", "space_group": "P4/mmm", "property": "orbital make-up of the electronic states", "method": {"name": "r²SCAN, with Löwdin's projections of the states", "program": "our DFT code", "known_error": "In our tests on 61 crystals, our DFT code and VASP agreed within 0.05 eV on a centre and 1 point on a share nine times in ten, but another choice of orbitals often changes a share by 10 to 60% of itself, and typically moves a centre by 0.1 eV, or by 0.3 for an early metal's d and 0.7 for a metal's p."}, "notes": ["Our DFT code projects the states on free atoms' orbitals, made orthogonal by Löwdin's method, and our own script averages over energy, so counts and shares are approximate.", "A shell's centre is the mean energy of the middle 80% of its filled states, over all its element's atoms, and its marks are the means around their 10% and 90% points. Its count includes its share of the bonds, so a formally empty shell has one too.", "Energies are from the Fermi level, and states are counted down to −12 eV, or −17 for Y 4d. A shell may have gaps between its marks, so its centre is a mean and needn't be a level. Weight in a distant band can pull a mark far out, and the centre too.", "Densities of states are of both spins, and are converged to about 5%, except beside narrow peaks and in dips. Those at the Fermi level are averaged over about 0.1 eV, so beside a steep edge they take in its tail.", "The rest of the states lies in shells that aren't named, such as most elements' outer s, or in no orbital, as between the atoms. Most metals' empty p shells aren't projected on, so their neighbours' counts and shares take in part of that weight.", "The empty d shell of Ca is projected on for the shares, and not for the counts.", "The d shells of Ca and Y are wide enough to take in part of the neighbours' states, so their weight in the filled states and at the Fermi level can be too high.", "These states are calculated without spin–orbit coupling, which would split Pt 5d."], "caution": "The crystal's structure or ground state is in some doubt; see the notes after the results.", "values": {"filled_shells": {"Y 4d": {"electrons_per_atom": 2.1, "centre_eV": -3.2, "lower_mark_eV": -4.8, "upper_mark_eV": -0.5}, "Pt 5d": {"electrons_per_atom": 9.2, "centre_eV": -3.19, "lower_mark_eV": -4.2, "upper_mark_eV": -2.1}}, "states_at_the_fermi_level_per_eV_per_atom": 0.4, "mean_states_per_eV_per_atom_in_ranges_from_the_fermi_level": {"−1.5 to 0 eV": 0.34, "−0.3 to 0 eV": 0.39, "0 to 0.3 eV": 0.44, "0 to 1.5 eV": 0.52}, "shares_at_the_fermi_level_percent": {"Y 4d": 32, "Ca 3d": 18, "Pt 5d": 18, "the rest": 33}, "states_at_the_fermi_level_per_eV_per_atom_of_its_element": {"Ca 3d": 0.29, "Y 4d": 0.51, "Pt 5d": 0.14}}, "structure": {"cell": {"a": 3.475, "c": 7.005}, "sites": [["Ca", "1a", 0, 0, 0], ["Y", "1b", 0, 0, 0.5], ["Pt", "2h", 0.5, 0.5, 0.2675]], "relaxed_in": "r²SCAN", "starting_structure": "a calculated one from the Alexandria database"}, "ground_state": {"method": "r²SCAN", "program": "our DFT code", "energy_above_hull_meV_per_atom": 27, "magnetic_order": "none"}, "notes_on_the_results": {"notes": ["Within 1.5 eV of the Fermi level the density of states, per eV and atom and averaged over about 0.1 eV, is highest (0.63) at −1.30 eV. Within 1.5 eV of the Fermi level it is lowest (0.15) at −0.70 eV.", "The remaining notes are on the crystal's structure and ground state.", "The crystal lies 27 meV per atom above another structure of this formula, one built by analogy with a form of LuYPt₂, in space group Pmn2_1."]}, "run_times": {"this_property": ["Our DFT code, r²SCAN single point with density of states, 2 runs (4 atoms, 500 k-points, 3,610-point k-mesh for the density of states): 21 to 22 s each on 4 vCPUs (AMD EPYC).", "Of these, the runs added for the analysis of the shells (methods run: r²SCAN) used 84 vCPU-seconds.", "Of these, the runs added for the analysis of the Fermi level (methods run: r²SCAN) used 88 vCPU-seconds.", "A calculation may also rest on runs that weren't added for it."]}}